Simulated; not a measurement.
{"formula": "SrMg6Zn4", "space_group": "P-6m2", "property": "relaxed structure and formation energy", "method": {"name": "r²SCAN", "program": "dft", "known_error": "On alloys and other crystals with few anions or none in our tests, it missed measured formation enthalpies by 0.05 eV per atom and volumes by 1.5% on average. Its competing phases and elements may have used any of our builds. Put on one zero, their energies agreed within 0.13 meV per atom in nine of ten, but about one magnetic run in fifty ended in another state."}, "notes": ["A learned potential took the relaxation's first steps, and DFT finished it. No distortion of lower symmetry was looked for, except any that an order of spins or orbitals brings, so the crystal may be unstable against one.", "The hull is built from a list of measured and predicted phases of these elements, in the same method. Most of those were relaxed by a learned potential and then loosely by DFT, which in a few left the potential's cell as it was.", "The states at the Fermi level are averaged over about 0.1 eV.", "A label such as Mg1 counts that element's sites, in the structure's order.", "The formation energy is relative to fcc Sr (ferromagnetic in r²SCAN, unlike the real metal; the moments lower that metal by about 8 meV per Sr atom), hcp Mg and hcp Zn.", "Our list of phases has no other structure of this formula, so none was compared."], "values": {"formation_energy_eV_per_atom": -0.136, "energy_above_hull_meV_per_atom": 3, "cohesive_energy_eV_per_atom": 1.77, "band_gap_eV": 0.0, "states_at_fermi_level_per_eV_per_atom": 0.37, "unenhanced_sommerfeld_coefficient_mJ_per_K2_per_mol_of_atoms": 0.87, "density_g_per_cm3": 3.53, "volume_Å3_per_atom": 21.15, "magnetic_order": "none", "dimensions_of_bonding": 3, "is_polar": false, "nearest_neighbours_Å": {"Mg–Zn": 2.66, "Zn–Zn": 2.75, "Sr–Mg": 3.52}, "neighbours": {"Sr": "12 Mg (6 at 3.52 and 6 at 3.89 Å) and 6 Zn at 3.65 Å", "Mg1": "5 Zn (1 at 2.66 and 4 at 2.82 Å), 6 Mg (2 at 3.11 and 4 at 3.25 Å) and 2 Sr at 3.89 Å", "Mg2": "4 Zn (2 at 2.79 and 2 at 2.85 Å), 6 Mg (2 at 3.03 and 4 at 3.25 Å) and 2 Sr at 3.52 Å", "Zn1": "9 Mg (3 at 2.66 and 6 at 2.85 Å)", "Zn2": "2 Zn at 2.75 Å, 6 Mg (2 at 2.79 and 4 at 2.82 Å) and 2 Sr at 3.65 Å"}, "lowest_mixture_of_other_formulas": [{"formula": "SrMg9Zn2", "space_group": "I4_1/amd", "share_of_atoms": 0.632, "formation_energy_eV_per_atom": -0.096, "structure_is_from": "Alexandria"}, {"formula": "SrMgZn5", "space_group": "Pnma", "share_of_atoms": 0.268, "formation_energy_eV_per_atom": -0.232, "structure_is_by_analogy": true}, {"formula": "MgZn2", "space_group": "P6_3/mmc", "share_of_atoms": 0.101, "formation_energy_eV_per_atom": -0.165, "structure_is_from": "the Materials Project"}], "energy_above_that_mixture_meV_per_atom": 3}, "structure": {"cell": {"a": 7.722, "c": 4.505}, "sites": [["Sr", "1a", 0, 0, 0], ["Mg", "3j", 0.5323, 0.4677, 0], ["Mg", "3k", 0.2026, 0.7974, 0.5], ["Zn", "1c", "1/3", "2/3", 0], ["Zn", "3k", 0.7853, 0.2147, 0.5]], "relaxed_in": "r²SCAN", "before_relaxation": {"source": "a calculated one from the Alexandria database", "space_group": "P-6m2", "cell": {"a": 7.791, "c": 4.528}, "sites": [["Sr", "1a", 0, 0, 0], ["Mg", "3j", 0.5328, 0.4672, 0], ["Mg", "3k", 0.2023, 0.7977, 0.5], ["Zn", "1c", "1/3", "2/3", 0], ["Zn", "3k", 0.7872, 0.2128, 0.5]]}}, "notes_on_the_results": {"notes": ["The relaxed crystal is itself among the listed phases, one from Alexandria.", "No lower state came from starting with parallel spins."]}, "run_times": {"relaxation_and_ground_state": ["The learned potential PET-MAD, first guess at the structure, which DFT may not use (11 atoms): 16 s on 4 vCPUs (AMD EPYC).", "r²SCAN single point, 5 runs (11 atoms): from 13 s (45 k-points, spin-polarised) to 23 s (539 k-points) on 4 vCPUs (AMD EPYC), summing to 92 s.", "r²SCAN relaxation, 2 runs (11 atoms, 4 steps): 9 s (200 k-points) and 13 s (539 k-points) on 16 vCPUs (AMD EPYC).", "r²SCAN single point with band energies (11 atoms, 225 k-points, bands at 116 k-points): 12 s on 16 vCPUs (AMD EPYC).", "Together these used 16 vCPU-minutes."]}}